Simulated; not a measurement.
{"formula": "Na3LiBr4", "space_group": "Cmmm", "property": "relaxed structure and formation energy", "method": {"name": "r²SCAN+rVV10", "program": "dft"}, "notes": ["A learned potential took the relaxation's first steps, and DFT finished it. No distortion of lower symmetry was looked for, except any that an order of spins or orbitals brings, so the crystal may be unstable against one.", "The hull is built from a list of measured and predicted phases of these elements, in the same method. Most of those were relaxed by a learned potential and then loosely by DFT, which in a few left the potential's cell as it was.", "A label such as Na1 counts that element's sites, in the structure's order.", "The formation energy is relative to bcc Na, bcc Li and solid Br₂.", "Our list of phases has no other structure of this formula, so none was compared.", "The gap of a halide in r²SCAN+rVV10 is typically 25 to 35% too narrow, by our tests."], "structure": {"cell": {"a": 8.208, "b": 11.585, "c": 4.092}, "sites": [["Na", "2a", 0, 0, 0], ["Na", "4f", 0.25, 0.25, 0.5], ["Li", "2b", 0.5, 0, 0], ["Br", "4h", 0.2621, 0, 0.5], ["Br", "4i", 0, 0.2567, 0]], "relaxed_in": "r²SCAN+rVV10", "before_relaxation": {"source": "a calculated one from the Alexandria database", "space_group": "Cmmm", "cell": {"a": 8.379, "b": 11.824, "c": 4.167}, "sites": [["Na", "2a", 0, 0, 0], ["Na", "4f", 0.25, 0.25, 0.5], ["Li", "2b", 0.5, 0, 0], ["Br", "4h", 0.2635, 0, 0.5], ["Br", "4i", 0, 0.2572, 0]]}}, "values": {"formation_energy_eV_per_atom": -1.773, "energy_above_hull_meV_per_atom": 11, "cohesive_energy_eV_per_atom": 3.14, "band_gap_eV": 5.12, "gap_is_direct": true, "least_direct_gap_eV": 5.12, "density_g_per_cm3": 3.38, "volume_Å3_per_atom": 24.32, "magnetic_order": "none", "dimensions_of_bonding": 3, "is_polar": false, "nearest_neighbours_Å": {"Li–Br": 2.82, "Na–Br": 2.9}, "neighbours": {"Na1": "6 Br at 2.97 Å [NaBr₆ octahedron]", "Na2": "6 Br at 2.90 Å [NaBr₆ octahedron]", "Li": "6 Br (2 at 2.82 and 4 at 2.83 Å) [LiBr₆ octahedron]", "Br1": "2 Li at 2.83 Å and 4 Na (2 at 2.90 and 2 at 2.97 Å)", "Br2": "1 Li at 2.82 Å and 5 Na (4 at 2.90 and 1 at 2.97 Å)"}, "lowest_mixture_of_other_formulas": [{"formula": "NaBr", "space_group": "Fm-3m", "share_of_atoms": 0.75, "formation_energy_eV_per_atom": -1.8, "structure_is_from": "the Materials Project"}, {"formula": "LiBr", "space_group": "Fm-3m", "share_of_atoms": 0.25, "formation_energy_eV_per_atom": -1.736, "structure_is_from": "the Materials Project"}], "energy_above_that_mixture_meV_per_atom": 11}, "notes_on_the_results": {"notes": ["Through its 6 Br, Na1 shares edges with 10 Na and 2 Li, and corners with 6 Li. Through its 6 Br, Na2 shares edges with 8 Na and 4 Li, and corners with 6 Na (Na–Br–Na 176 to 177°). Through its 6 Br, Li shares edges with 10 Na and 2 Li, and corners with 6 Na.", "The relaxed crystal is itself among the listed phases, one from Alexandria.", "No moments survive from a start with parallel spins.", "The band gap is direct, at Γ."], "on_the_method": {"known_error": "On compounds with a large volume per atom in our tests, it missed measured formation enthalpies by 0.06 eV per atom and volumes by 1.7% on average. Its competing phases and elements may have used any of our builds. Put on one zero, their energies agreed within 0.13 meV per atom in nine of ten, but about one magnetic run in fifty ended in another state."}}, "run_times": {"relaxation_and_ground_state": ["The learned potential PET-MAD, first guess at the structure, which DFT may not use (8 atoms): 19 s on 4 vCPUs (Intel Xeon).", "r²SCAN+rVV10 single point, 2 runs (8 atoms): 11 s (54 k-points, spin-polarised) and 13 s (224 k-points) on 4 vCPUs (Intel Xeon).", "r²SCAN+rVV10 relaxation (8 atoms, 54 k-points, 5 steps): 13 s on 4 vCPUs (Intel Xeon).", "r²SCAN+rVV10 single point with band energies, 2 runs (8 atoms, 54 k-points): 6 s (bands at 4 k-points) and 13 s (bands at 76 k-points) on 4 vCPUs (Intel Xeon).", "Together these used 5.0 vCPU-minutes."]}}